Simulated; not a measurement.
{"property": "core-level binding energies and their shifts (XPS)", "molecule": "HCOOH", "molecule_name": "formic acid", "structure_from": "One conformer of a single free molecule, which r²SCAN+rVV10 in our DFT code relaxed from the learned potential OrbMol's. Some such vapours are largely dimers, and some of these compounds may never have been made.", "series": ["Core levels of the carboxylic acids, RCOOH, as free molecules, changing the group R"], "definition": "A binding energy is the energy that takes one electron out of that atom's core shell, with the other electrons relaxed and the nuclei held, as in the main line of an X-ray photoelectron spectrum (XPS). It counts from the vacuum level. A shift is this line less the other, so that a positive one is a higher binding energy. Its initial-state part is the change in the depth of the shell's Kohn–Sham level without a hole, and its final-state part is the rest, which is negative where the hole is better screened. Satellites, multiplets and vibrations are left out.", "method": "Plane-wave PAW DFT in VASP 6.6.1, in r²SCAN, HSE06, RPBE and PBEsol, all on that one structure, with a cutoff of 450 eV, real-space projectors, Gaussian smearing of 0.05 eV and a cube 13 Å wide, with the Coulomb kernel cut off. The PAW files are O, C and H. Each energy is the difference of two self-consistent total energies, with and without the hole (ΔSCF). The hole is spherical and has no spin, and the rest of the core is frozen. The runs have no spin. The electron leaves the molecule. With a hole the bands' fillings are held, with few or no empty bands, so VASP's warnings of too few bands and of their order are expected. The energy is minimised until a step gains under 3 meV, or for at most 40 steps (twice, if those still gain over 30), in PBEsol from the ground state's orbitals, and then in each other functional from the last one's. That aims at the state which grows out of the ground state, though where the hole pulls an empty level down, electrons can drift into it. Charges are Bader's, from critic2, and count the hole's own. They're only a rough guide to a shift, since a hole makes its atom's basin swell, and the border between two atoms of one element moves easily.", "scale": "The calculation gives only differences, so each functional is made to match one measured line of each element, which no shift depends on: O 1s at 539.9 eV in H2O gas (as given by Ozaki et al., 2016); C 1s at 290.84 eV in CH4 gas (as given by Wang and Chong, 2025).", "known_errors": "Our lab check was on free molecules. r²SCAN missed 90 measured shifts between two gases or two atoms of one by 0.14 eV on average, or 7% of their mean size (HSE06 by 0.16 eV, RPBE by 0.21 eV and PBEsol by 0.17 eV), and by 0.8 at most, and had the right sign in 86 of the 86 of 0.2 eV or more. That met our own marks. On the molecules by which we chose the PAW files, r²SCAN's shifts differed on average from those of all-electron PySCF, whose whole core relaxes, by 0.03 eV for O (2%; 8 molecules; 0.05 eV in the final-state part alone) and 0.05 eV for C (1%; 10 molecules; 0.03 eV in the final-state part alone). A line also depends on its structure: bonds 0.02 Å shorter moved one molecule's Hf 4f by 0.22 eV.", "second_code": "PySCF repeated the shifts on the same structures, also with a spherical hole that has no spin, but always in the line's own shell, and with the whole core relaxed. Its r²SCAN has all electrons, scalar relativity (X2C), and Dyall's triple-zeta basis, with its core functions on the hole's atom. That missed 84 of our check's measured shifts by 0.14 eV on average, or 7%, where VASP's r²SCAN missed them by 0.13. Its CCSD(T) correlates the valence of a Hartree–Fock state, in which our own script holds the hole as a fixed potential. It has no relativity, and def2-TZVP, which is uncontracted on the hole's atom. That missed 59 of our check's measured shifts by 0.07 eV on average, or 3%, where VASP's r²SCAN missed them by 0.10.", "lines": [{"line": "O 1s", "atom": "O1", "which_is": "O bonded to H and C", "atoms_like_it_with_itself": 1, "bond_lengths_ang": {"H": [0.97], "C": [1.34]}, "binding_energy_eV": {"r²SCAN": 540.75, "HSE06": 540.75, "RPBE": 540.65, "PBEsol": 540.77}, "shifts": [{"from": "free H2O's O bonded to 2 H", "eV": {"r²SCAN": 0.86, "HSE06": 0.85, "RPBE": 0.75, "PBEsol": 0.87}, "initial-state_part_in_r²SCAN_eV": 1.72, "final-state_part_in_r²SCAN_eV": -0.86}], "that_shift_in_PySCF": {"eV": {"r²SCAN": 0.87, "CCSD(T)": 0.83}}, "in_r²SCAN": {"bader_charge_without_and_with_the_hole_e": [-1.18, -0.68]}}, {"line": "C 1s", "atom": "C2", "which_is": "C bonded to H and 2 O", "atoms_like_it_with_itself": 1, "bond_lengths_ang": {"H": [1.1], "O": [1.2, 1.34]}, "binding_energy_eV": {"r²SCAN": 295.73, "HSE06": 295.91, "RPBE": 295.44, "PBEsol": 295.59}, "shifts": [{"from": "free CH4's C bonded to 4 H", "eV": {"r²SCAN": 4.89, "HSE06": 5.07, "RPBE": 4.59, "PBEsol": 4.75}, "initial-state_part_in_r²SCAN_eV": 4.52, "final-state_part_in_r²SCAN_eV": 0.37}], "that_shift_in_PySCF": {"eV": {"r²SCAN": 4.83, "CCSD(T)": 4.99}}, "in_r²SCAN": {"bader_charge_without_and_with_the_hole_e": [1.64, 0.56]}}, {"line": "O 1s", "atom": "O3", "which_is": "O bonded to C", "atoms_like_it_with_itself": 1, "bond_lengths_ang": {"C": [1.2]}, "binding_energy_eV": {"r²SCAN": 538.88, "HSE06": 538.87, "RPBE": 538.8, "PBEsol": 538.96}, "shifts": [{"from": "free H2O's O bonded to 2 H", "eV": {"r²SCAN": -1.02, "HSE06": -1.03, "RPBE": -1.1, "PBEsol": -0.94}, "initial-state_part_in_r²SCAN_eV": 0.11, "final-state_part_in_r²SCAN_eV": -1.13}], "that_shift_in_PySCF": {"eV": {"r²SCAN": -1.05, "CCSD(T)": -0.95}}, "in_r²SCAN": {"bader_charge_without_and_with_the_hole_e": [-1.18, -0.63]}}], "agreement_of_the_functionals": {"shifts_whose_sign_they_agree_on": 3, "shifts_whose_sign_they_disagree_on": 0, "their_mean_span": "0.25 eV, or 11% of the shifts' mean size"}, "structure": {"about": "In Å. The atoms with lines are numbered.", "atoms": ["O1 0.00 0.00 0.00", "C2 -1.10 0.75 0.17", "O3 -1.23 1.88 -0.21", "H 0.64 0.55 -0.48", "H -1.86 0.17 0.71"]}, "run_times": ["a molecule's ground state and core hole in PySCF, in r²SCAN, 3 runs (5 atoms): 29 to 47 s each on 16 vCPUs (AMD EPYC).", "a molecule's ground state and core hole in PySCF, in CCSD(T), 3 runs (5 atoms): 26 to 39 s each on 16 vCPUs (AMD EPYC, Intel Xeon)."]}